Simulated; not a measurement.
{"material": "amorphous SiO₂", "defect": "Be in place of Si", "method": "These results are calculated by density functional theory, in the hybrid HSE06 unless a key names another functional. The film is modelled by 6 periodic cells, with no surface, which were chosen from 12 for a low energy, a wide gap and few dangling bonds. First the learned potential PET-MAD-S 1.6 quenched them from the melt at about 80 K/ps, with springs to keep hot anions from pairing. r²SCAN then aged each by keeping whichever of over 100 local disturbances lowered it, and r²SCAN+rVV10 relaxed it to zero stress. Plain r²SCAN then relaxed its atoms once more. Each site is a random Si atom of a cell. The film only relaxes about the defect, and isn't melted or annealed with it, so an impurity that was there during growth may be bonded otherwise. Our plane-wave PAW DFT code relaxed each charge at fixed volume and spin, first in r²SCAN (500 eV) from distorted starts and from the neighbouring charges' structures, and then in HSE06 (450 eV) from the best of those, at the k-point (¼, ¼, ¼), with Γ too for the band edges. Spin–orbit coupling and zero-point motion are left out. Charged cells have Kumagai and Oba's correction, and vertical levels that of Gake et al., both in our own code, with the film's dielectric constants from perturbation theory in r²SCAN, at Γ in one to three of its cells.", "known_error": "In our tests, mostly on vacancies, H and main-group guests in oxides and nitrides, a site's thermodynamic level in HSE06 moved by 0.05 eV in VASP at the same structures (root mean square), by 0.2 in a cell four times as large, and by 0.2 with 60% more starts, which moved a mean of six sites by 0.1. Most hardly moved, and a few by 1 eV or more. Those starts moved HSE06's vertical levels by 0.4 eV, and formation energies in both HSE06 and r²SCAN by 0.2, apart from two sites in Si₃N₄. Where we compared them, HSE06's gaps of such cells lay from about 1.5 eV under measured ones (SiO₂ and AlN) to about 1 over (Nb₂O₅), so whether a level near an edge is in a real film's gap isn't settled.", "check_against_measurements": "In HSE06, eleven vertical levels in amorphous oxides were 0.9 eV from measured absorption, photoemission and detrapping energies (root mean square), which misses our bar of 0.6, though an absorption also has the attraction that these leave out. The error in a change was 1.2 eV, against 2.1 for predicting none. HSE06's thermodynamic levels in two silicate glasses failed against redox potentials in melts: under 80% of pairs were in order, and changes were worse than predicting none. A melt compensates each charge and these cells don't, and the errors follow the defect's charge, by about 1 eV for each unit.", "warnings": ["Some of these results are doubtful; see the notes after them."], "definitions": "A level is the Fermi level at which two relaxed charges are equal in energy, whatever barrier lies between them. A vertical level keeps the atoms of its first charge, and has no attraction between electron and hole. Each method's edges are its own highest filled and lowest empty levels of the same cell with nothing added. They can be tail states, and they and the film's own traps can lie on the miscoordinated atoms that a fast quench leaves. U is the level at which a charge gains an electron less that at which it loses one. It is given only at sites where every carrier is on or beside the defect, and the spin on the Be changes in both steps with no bond between anions made or broken, so its mean needn't be the difference of the mean levels. A carrier counts as spread if under about half of it lies in a sphere of 15 atoms' volume. So small a cell can't hold a shallow, hydrogen-like state. A state with no unpaired electron is spin-restricted. Each method has its own state of each charge, which is the lowest that it found, except that one with a spread carrier has to be 0.7 eV lower to count, and one with a carrier trapped elsewhere 0.5 eV. Charges that weren't tried can be lower, as the film itself can trap further carriers. A bond is any contact within 0.45 Å of the covalent radii's sum that no third atom bridges at over 80°. Formation energies have the Fermi level at the method's own valence edge, and exchange atoms with hcp Be and Si. They leave out what the glass itself gained, where undoing the defect shows a gain. If the Be held all the change, its formal valence would be the charge plus 4. An atom's spin or share is that in its Voronoi cell.", "charges_tried": ["0", "−1", "−2"], "site": "6 of 6", "place_angstrom": [9.59, 4.33, 6.61], "bonds_of_the_Si_that_was_there_in_r2scan": "O at 1.64, O at 1.64, O at 1.64, O at 1.64 Å", "the_host_cells_atoms_by_number_of_bonds_in_r2scan": {"O": {"2": 72}, "Si": {"4": 36}}, "structure_before_relaxing_made_from_the_r2scan_host": {"lattice_angstrom": [[11.895, -0.315, -0.535], [-0.315, 11.763, -0.245], [-0.535, -0.245, 11.568]], "positions_angstrom": {"O1": [7.01, 2.31, 7.44], "O2": [3.79, 7.68, 5.48], "O3": [6.27, 6.72, 5.61], "O4": [5.13, 6.77, 0.76], "O5": [3.93, 9.84, 2.13], "O6": [6.2, 2.15, 0.77], "O7": [4.77, 0.91, 2.58], "O8": [8.99, 0.63, 6.83], "O9": [10.83, 5.07, 5.82], "O10": [11.4, 1.51, 8.77], "O11": [4.18, 3.23, 3.4], "O12": [0.66, 2.2, 5.0], "O13": [10.05, 10.08, 6.47], "O14": [0.04, 6.63, 8.41], "O15": [2.13, 10.5, 0.28], "O16": [8.41, 5.44, 6.81], "O17": [2.08, 1.24, 6.97], "O18": [3.14, 10.77, 6.29], "O19": [2.69, 3.73, 0.5], "O20": [10.22, 3.77, 8.01], "O21": [8.09, 3.7, -0.16], "O22": [11.34, 9.87, 0.41], "O23": [8.19, 1.07, -0.55], "O24": [7.39, 6.51, 1.95], "O25": [7.14, 1.1, 5.07], "O26": [2.71, 5.65, 10.67], "O27": [1.07, 5.8, 0.58], "O28": [11.13, 7.71, 5.82], "O29": [10.66, 0.18, 4.89], "O30": [2.34, 1.82, 2.39], "O31": [4.39, 5.68, 4.0], "O32": [10.57, 6.44, 10.13], "O33": [2.72, 7.92, 7.86], "O34": [10.15, 0.17, 10.63], "O35": [3.76, 1.35, 0.21], "O36": [8.92, 3.07, 5.81], "O37": [5.31, 3.92, 5.64], "O38": [3.78, 5.61, 7.1], "O39": [8.96, 4.37, 2.26], "O40": [5.44, 11.28, 0.52], "O41": [9.53, -0.34, 1.28], "O42": [0.64, 4.11, 9.96], "O43": [2.88, 8.02, 0.55], "O44": [6.59, 4.36, 3.34], "O45": [10.07, 8.13, 8.19], "O46": [5.7, 10.63, 5.77], "O47": [10.46, 4.79, 0.2], "O48": [4.04, 7.93, 10.1], "O49": [5.84, 2.22, 9.77], "O50": [2.49, 10.02, 9.41], "O51": [0.55, 3.34, 7.46], "O52": [8.44, 6.0, 4.28], "O53": [2.68, 3.6, 5.96], "O54": [6.37, 9.0, 1.28], "O55": [4.45, 3.1, 7.88], "O56": [3.46, 1.0, 4.77], "O57": [0.42, 8.62, 10.13], "O58": [10.0, 2.28, 0.91], "O59": [5.52, 7.82, 3.32], "O60": [1.1, 1.72, 0.12], "O61": [11.25, 7.17, 1.14], "O62": [8.12, 10.59, 4.76], "O63": [6.15, 10.86, 3.13], "O64": [8.51, 7.96, 6.07], "O65": [1.36, 9.08, 2.39], "O66": [5.13, 0.51, 7.88], "O67": [4.7, 9.65, 8.07], "O68": [0.16, 11.23, 9.79], "O69": [-0.16, 0.5, 3.05], "O70": [0.94, 11.39, 4.85], "O71": [10.65, 9.41, 2.6], "O72": [1.41, 6.48, 6.14], "Si73": [6.69, 2.12, 11.11], "Si74": [2.58, 0.16, 5.86], "Si75": [11.22, 7.31, 8.96], "Si76": [-0.22, 8.99, 2.05], "Si77": [2.59, 9.38, 1.37], "Si78": [11.45, 6.03, 0.0], "Si79": [4.05, 4.07, 6.67], "Si80": [5.48, 10.26, 1.8], "Si81": [9.93, 8.48, 6.62], "Si82": [5.12, 0.99, 1.01], "Si83": [1.14, 10.05, 10.3], "Si84": [6.65, 11.24, 4.6], "Si85": [9.39, 3.79, 0.82], "Si86": [8.01, 1.81, 6.27], "Si87": [10.57, 10.74, 1.59], "Si88": [7.88, 6.53, 5.71], "Si89": [9.61, 0.86, 0.18], "Si90": [4.62, 10.83, 6.95], "Si91": [1.51, 4.69, 11.2], "Si92": [9.32, 11.23, 5.64], "Si93": [5.01, 7.03, 4.63], "Si94": [6.11, 7.49, 1.82], "Si95": [2.91, 6.91, 6.63], "Si96": [7.85, 5.31, 2.94], "Si97": [2.47, 2.16, 0.8], "Si98": [-0.25, 3.35, 8.85], "Si99": [0.13, 0.71, 4.62], "Si100": [1.46, 2.62, 6.36], "Si101": [5.17, 4.27, 4.07], "Si102": [5.61, 2.02, 8.21], "Si103": [-0.3, 0.79, 10.53], "Si104": [3.52, 8.88, 8.88], "Si105": [3.64, 1.73, 3.36], "Si106": [3.45, 6.96, 11.27], "Si107": [-0.07, 6.61, 6.78], "Be108": [9.59, 4.33, 6.61]}}, "gap_in_hse06_ev": 7.48, "gap_in_r2scan_ev": 6.37, "levels": [{"charges": "0/−1", "above_valence_edge_in_hse06_ev": 2.68, "below_conduction_edge_in_hse06_ev": 4.8, "above_valence_edge_in_r2scan_ev": 1.62, "notes_on_hse06": ["Here the spin changes on the atoms beside the Be, and hardly on the Be itself."]}, {"charges": "−1/−2", "above_valence_edge_in_hse06_ev": 3.83, "below_conduction_edge_in_hse06_ev": 3.66, "above_valence_edge_in_r2scan_ev": 3.07, "notes_on_hse06": ["Here the spin changes on the atoms beside the Be, and hardly on the Be itself."]}], "vertical_levels": [{"from_charge": "0", "to_charge": "−1", "above_valence_edge_in_hse06_ev": 7.46, "below_conduction_edge_in_hse06_ev": 0.03}, {"from_charge": "−1", "to_charge": "0", "above_valence_edge_in_hse06_ev": 1.13, "below_conduction_edge_in_hse06_ev": 6.35}, {"from_charge": "−1", "to_charge": "−2", "above_valence_edge_in_hse06_ev": 5.72, "below_conduction_edge_in_hse06_ev": 1.76}, {"from_charge": "−2", "to_charge": "−1", "above_valence_edge_in_hse06_ev": 2.73, "below_conduction_edge_in_hse06_ev": 4.75}], "states_in_hse06": [{"charge": "0", "unpaired_electrons": 0, "carriers": "on or beside the defect", "lowest_of_the_charges_tried_at_fermi_levels": "below 2.68 eV", "formation_energy_in_r2scan_ev": 6.13, "bonds_of_the_added_Be": "O at 1.49, O at 1.50, O at 1.82, O at 1.98 Å", "new_bonds_between_anions": ["O9–O20 at 1.46 Å"], "other_minima": [{"uncorrected_energy_over_this_in_hse06_ev": 0.27, "unpaired_electrons": 0}, {"uncorrected_energy_over_this_in_hse06_ev": 0.34, "unpaired_electrons": 2}], "unpaired_electrons_tried_in_either_method": [0, 2], "starts": {"HSE06": 5, "r²SCAN": 14}, "largest_force_ev_per_angstrom": 0.035, "relaxed_positions_of_atoms_that_moved_over_0.15_angstrom": {"O1": [7.03, 2.17, 7.51], "O2": [3.62, 7.57, 5.44], "O9": [10.86, 4.81, 6.51], "O10": [11.26, 1.72, 8.82], "O13": [10.07, 9.95, 6.38], "O14": [0.1, 6.82, 8.69], "O16": [8.19, 5.44, 6.8], "O19": [2.78, 3.86, 0.54], "O20": [10.61, 4.19, 7.8], "O28": [10.93, 7.43, 5.93], "O32": [10.47, 6.6, 10.29], "O42": [0.86, 4.12, 9.89], "O51": [0.73, 3.24, 7.43], "O57": [0.2, 8.89, 10.22], "O59": [5.36, 7.85, 3.3], "O60": [1.14, 1.96, 0.07], "O61": [11.3, 7.12, 1.28], "O64": [8.35, 7.98, 6.1], "O68": [0.24, 11.47, 9.77], "O72": [1.32, 6.37, 6.36], "Si75": [11.1, 7.48, 9.11], "Si81": [9.79, 8.38, 6.64], "Si83": [1.11, 10.22, 10.3], "Si98": [-0.04, 3.42, 8.79], "Si100": [1.59, 2.52, 6.3], "Si103": [-0.29, 0.97, 10.55], "Si107": [-0.08, 6.57, 7.12], "Be108": [9.12, 4.3, 6.5]}}, {"charge": "−1", "unpaired_electrons": 1, "carriers": "on or beside the defect", "lowest_of_the_charges_tried_at_fermi_levels": "above 2.68 eV and below 3.83 eV", "formation_energy_in_r2scan_ev": 7.75, "correction_included_in_hse06_ev": 0.51, "bonds_of_the_added_Be": "O at 1.57, O at 1.57, O at 1.69, O at 1.72 Å", "atoms_with_most_spin": [{"atom": "O9", "spin": 0.53, "from_the_added_atom_angstrom": 1.7, "bonds": "Si at 1.63, Be at 1.72 Å"}, {"atom": "O20", "spin": 0.46, "from_the_added_atom_angstrom": 1.7, "bonds": "Si at 1.61, Be at 1.69 Å"}], "unpaired_electrons_tried_in_either_method": [1], "starts": {"HSE06": 4, "r²SCAN": 10}, "largest_force_ev_per_angstrom": 0.014, "relaxed_positions_of_atoms_that_moved_over_0.15_angstrom": {"O9": [10.87, 4.98, 6.05], "O14": [0.1, 6.74, 8.52], "O20": [10.35, 3.95, 7.92], "O57": [0.3, 8.74, 10.19], "Be108": [9.37, 4.31, 6.59]}}, {"charge": "−2", "unpaired_electrons": 0, "lowest_of_the_charges_tried_at_fermi_levels": "above 3.83 eV", "formation_energy_in_r2scan_ev": 10.82, "correction_included_in_hse06_ev": 1.85, "bonds_of_the_added_Be": "O at 1.65, O at 1.66, O at 1.66, O at 1.67 Å", "unpaired_electrons_tried_in_either_method": [0], "starts": {"HSE06": 2, "r²SCAN": 7}, "largest_force_ev_per_angstrom": 0.013}], "notes_on_the_results": {"warnings": ["HSE06 often shares a hole between two O in silica, as at five of our six sites of Al there, where spin resonance finds it on one."]}}